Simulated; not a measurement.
{"formula": "LaCu4Ga6", "space_group": "P-6m2", "property": "Bader charges", "method": {"name": "r²SCAN, with Bader's analysis of the density", "program": "our DFT code", "known_error": "In our tests on over 100 crystals, our DFT code's and VASP's mean charges of an element differed by 0.01 e in the median, and by about 0.3 e at most, in perchlorates, where our DFT code's match a calculation with all the electrons."}, "notes": ["Sites are numbered by element in the order of the structure's list, and are given only where an element's atoms differ by 0.05 e or more.", "A Bader charge is not an oxidation state: in a salt it's usually smaller, and in an alloy it also counts how the atoms share the space.", "Our own script averages the atoms' charges, and gives any maximum of the density on a bond between two like atoms of a non-metal or metalloid to those atoms.", "Electrons between the atoms, as in an electride, count as an atom's unless the density has a maximum there."], "values": {"mean_charges_e": {"La": 1.47, "Cu": -0.41, "Ga": 0.03}, "charges_of_unlike_sites_e": {"Cu1": -0.52, "Cu2": -0.37, "Ga1": 0.09, "Ga2": -0.03}, "mean_basin_volumes_Å3": {"La": 22.0, "Cu": 14.5, "Ga": 16.0}}, "structure": {"cell": {"a": 7.061, "c": 4.077}, "sites": [["La", "1a", 0, 0, 0], ["Cu", "1c", "1/3", "2/3", 0], ["Cu", "3k", 0.7886, 0.2114, 0.5], ["Ga", "3j", 0.536, 0.464, 0], ["Ga", "3k", 0.2003, 0.7997, 0.5]], "relaxed_in": "r²SCAN", "starting_structure": "a calculated one from the Alexandria database"}, "ground_state": {"method": "r²SCAN", "program": "our DFT code", "energy_above_hull_meV_per_atom": 55, "magnetic_order": "none"}, "run_times": {"this_property": ["Our DFT code, r²SCAN single point with Bader charges (11 atoms, 588 k-points): 55 s on 4 vCPUs (AMD EPYC)."]}}